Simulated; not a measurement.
{"conductor": "Mo (bcc)", "space_group": "Im-3m (229)", "shape": "a free-standing (100) film", "atoms_in_the_bare_cut's_repeat": "Mo7", "cover_on_the_upper_face": "F", "nominal_thickness_nm_at_r²SCAN's_lattice": 1.1, "series": ["The (100) films of Mo (bcc), with F on the upper face", "Covers on the 1.10 nm (100) film of Mo (bcc)"], "about": "The ballistic conductance counts the channels that are open along the current, with the atoms at rest. It's the most that this perfect periodic structure could pass, with ideal contacts, and isn't a resistivity: a real line conducts far less once it's longer than a mean free path, and roughness can scatter its surface's states most.", "method": "Plane-wave PAW DFT in VASP, in r²SCAN, PBEsol and RPBE, at 450 eV, with the datasets F and Mo_pv, about 13 Å of vacuum and no dipole correction. The structure is r²SCAN's, and in PBEsol and RPBE it's scaled evenly to that method's own bulk volume, without being relaxed again. The self-consistent run, which gives the work function, has a Gaussian smearing of 0.06 eV, and k-points that span 60 Å or more. In its fixed potential we took the bands and their slopes at 225 k-points in r²SCAN. Our own script then continued each level linearly across its cell of that mesh, found the chemical potential at 300 K, and averaged the number of open channels over the electrons' energies. The bulk's values are calculated likewise, along the same direction. The nominal thickness is that of a layer that holds the conductor's atoms at the bulk's mean volume for an atom. The adsorption energy is over the bare film and half of a molecule of F2, at 0 K and with no zero-point energy, so a negative one binds. 1 fΩ m² is 10⁻¹⁵ Ω m², and one quantum is 77.5 µS.", "structure_found_by": "It's a flat cut through the crystal. It keeps r²SCAN's bulk lattice along its plane, in the shortest repeat. PBEsol relaxed all its atoms, both as cut and from a shaken start with no symmetry. The shaken one ended no lower, to within 4 meV, so r²SCAN then relaxed the other. Longer repeats and other packings weren't searched, so it needn't be the lowest form, and a real film might reconstruct or break up. One F atom in each repeat was then set on the upper face at 6 places in turn, and the whole film was shaken and relaxed in PBEsol. Those ended up to 0.24 eV apart, and r²SCAN relaxed the lowest, in any symmetry that it nearly had and that cost it no energy. It did the same for the next that was over 0.02 eV higher, and this is the lower of the two. Other coverages, other orders and starts beneath the face weren't tried. The cover has one atom in each repeat of the bare film, or 10.1 per nm². It's perfectly ordered, so it changes the bands but scatters nothing. Its atoms lie 3.2 Å apart, in rows that are 3.2 Å apart and run at 0° to [001] and 45° to [011]. r²SCAN's relaxation has 0.1 eV of smearing, and k-points that span 40 Å or more. With those it also tried a start with parallel moments and one with mixed signs. The cell is 0.004 eV lower with moments, so it was relaxed again with them, and the other methods start from those. Each method's final run also started from larger moments, whose state is taken, with no further relaxation, if it's over 3 meV lower. r²SCAN was also searched again with its final run's settings, from parallel and mixed moments, and the lowest settled state is taken if it's over 3 meV lower, in that method alone and with no further relaxation. Another magnetic order may be lower still. The bare film, with which it's compared, is magnetic.", "tests": "Our sums gave free electrons' exact conductance within 1% in one, two and three dimensions, but they can miscount at a node or a small gap, usually upwards, unless the mesh there is very fine. Several metals' bulk conductances are within about 1% of those that a second code, our DFT code, gave by another method, and CoSi's and CuAl2's within 3%. A finer mesh moved most tested bulks' by at most about 1%. In seven films, of Cu, Ru, Mo, NiAl, MoP, CoSi and NbAs, a cutoff of 600 eV, 5 Å more vacuum, denser k-points or a finer mesh for the bands moved r²SCAN's conductance by at most 1.1%, its excess energy by 0.4% and its work function by 0.03 eV (0.7%). ", "lab_check": "The conductance hasn't been checked against measurements. The work functions missed our check, on 24 clean faces of ten elements, in films of 1.5 nm or more, against Derry, Kern and Worth's recommended values (as arXiv:1902.07811 quotes them). On average r²SCAN's were 0.28 eV (5.9%) off, PBEsol's 0.20 eV (4.2%) and RPBE's 0.41 eV (8.7%), mostly too low, where our mark was 5%. Their changes between faces were 38 to 43% off, against a mark of 35%, though about 89% had the right sign.", "doubts": ["Some of these results are doubtful; see the notes after them."], "results": {"r²SCAN": {"ballistic_conductance_along": {"[001]": {"in_quanta_of_2e2_over_h_per_nm_of_width": 13.3, "per_area_of_the_cross_section_per_fOhm_m2": 0.931, "the_bulk's_per_fOhm_m2": 1.23, "over_the_bulk's": 0.756, "over_the_bare_film's": 1.05, "quanta_with_the_chemical_potential_shifted_by_eV": {"-0.2": 11.6, "-0.1": 12.0, "+0.1": 13.7, "+0.2": 13.6}, "conductivity_over_the_bulk's_if_all_states_had_one_lifetime": 0.452}, "[011]": {"in_quanta_of_2e2_over_h_per_nm_of_width": 11.6, "per_area_of_the_cross_section_per_fOhm_m2": 0.814, "the_bulk's_per_fOhm_m2": 1.15, "over_the_bulk's": 0.707, "over_the_bare_film's": 0.903, "quanta_with_the_chemical_potential_shifted_by_eV": {"-0.2": 11.7, "-0.1": 11.3, "+0.1": 12.1, "+0.2": 12.4}, "conductivity_over_the_bulk's_if_all_states_had_one_lifetime": 0.355}}, "density_of_states_at_the_chemical_potential_per_eV_and_atom_of_the_conductor": 0.726, "the_bulk's_density_of_states": 0.543, "mean_of_the_two_faces'_work_functions_eV": 4.66, "adsorption_energy_eV_per_atom": -4.57, "moments_in_the_atoms'_spheres_muB": "none"}, "PBEsol": {"lengths_scaled_by": 0.992, "ballistic_conductance_along": {"[001]": {"in_quanta_of_2e2_over_h_per_nm_of_width": 13.5, "per_area_of_the_cross_section_per_fOhm_m2": 0.959, "the_bulk's_per_fOhm_m2": 1.31, "over_the_bulk's": 0.73, "over_the_bare_film's": 0.855, "quanta_with_the_chemical_potential_shifted_by_eV": {"-0.2": 12.5, "-0.1": 12.7, "+0.1": 13.9, "+0.2": 13.6}, "conductivity_over_the_bulk's_if_all_states_had_one_lifetime": 0.441}, "[011]": {"in_quanta_of_2e2_over_h_per_nm_of_width": 12.3, "per_area_of_the_cross_section_per_fOhm_m2": 0.873, "the_bulk's_per_fOhm_m2": 1.23, "over_the_bulk's": 0.707, "over_the_bare_film's": 0.781, "quanta_with_the_chemical_potential_shifted_by_eV": {"-0.2": 12.4, "-0.1": 12.1, "+0.1": 12.5, "+0.2": 12.7}, "conductivity_over_the_bulk's_if_all_states_had_one_lifetime": 0.354}}, "density_of_states_at_the_chemical_potential_per_eV_and_atom_of_the_conductor": 0.819, "the_bulk's_density_of_states": 0.584, "mean_of_the_two_faces'_work_functions_eV": 4.73, "adsorption_energy_eV_per_atom": -4.33, "moments_in_the_atoms'_spheres_muB": "none"}, "RPBE": {"lengths_scaled_by": 1.0062, "ballistic_conductance_along": {"[001]": {"in_quanta_of_2e2_over_h_per_nm_of_width": 13.2, "per_area_of_the_cross_section_per_fOhm_m2": 0.921, "the_bulk's_per_fOhm_m2": 1.25, "over_the_bulk's": 0.739, "over_the_bare_film's": 0.886, "quanta_with_the_chemical_potential_shifted_by_eV": {"-0.2": 11.8, "-0.1": 12.1, "+0.1": 13.6, "+0.2": 13.4}, "conductivity_over_the_bulk's_if_all_states_had_one_lifetime": 0.439}, "[011]": {"in_quanta_of_2e2_over_h_per_nm_of_width": 11.7, "per_area_of_the_cross_section_per_fOhm_m2": 0.818, "the_bulk's_per_fOhm_m2": 1.17, "over_the_bulk's": 0.7, "over_the_bare_film's": 0.79, "quanta_with_the_chemical_potential_shifted_by_eV": {"-0.2": 11.9, "-0.1": 11.5, "+0.1": 12.1, "+0.2": 12.4}, "conductivity_over_the_bulk's_if_all_states_had_one_lifetime": 0.349}}, "density_of_states_at_the_chemical_potential_per_eV_and_atom_of_the_conductor": 0.824, "the_bulk's_density_of_states": 0.602, "mean_of_the_two_faces'_work_functions_eV": 4.52, "adsorption_energy_eV_per_atom": -4.02, "moments_in_the_atoms'_spheres_muB": "none"}}, "agreement_on_the_conductance_per_area": {"[001]": {"range_across_methods_as_percent_of_their_mean": 4, "it_is": "below the bulk's in every method"}, "[011]": {"range_across_methods_as_percent_of_their_mean": 7, "it_is": "below the bulk's in every method"}}, "inside_the_film": {"about": "In r²SCAN. The shares of the conductance along [001] weigh each state by its projections on the atoms' spheres, which favour d orbitals.", "layers": 7, "spacings_of_the_top_layers_in_the_bulk_and_here_A": [[1.577, 1.533], [1.577, 1.575], [1.577, 1.562]], "the_cover": {"atoms_per_nm2": 10.1, "height_over_the_conductor's_highest_atom_A": 1.42, "bonds_within_1.25_times_its_shortest_A": {"Mo": [2.12, 2.12]}, "percent_of_the_conductance": 1.1}, "percent_of_the_conductance_by_layer_from_the_top": [["Mo", 23.8], ["Mo", 5.5], ["Mo", 10.5], ["Mo", 6.6], ["Mo", 13.7], ["Mo", 7.3], ["Mo", 31.5]]}, "structure_in_r²SCAN": {"repeat_A": [[3.1541, 0.0, 0.0], [0.0, 3.1541, 0.0]], "currents'_directions": {"[001]": [1.0, 0.0, 0.0], "[011]": [0.707, -0.707, 0.0]}, "atoms_A": [["Mo", 0.142, -0.022, 7.584], ["Mo", 1.719, 1.555, 8.963], ["Mo", 0.142, -0.022, 10.585], ["Mo", 1.719, 1.555, 12.153], ["Mo", 0.142, -0.022, 13.715], ["Mo", 1.719, 1.555, 15.29], ["Mo", 0.142, -0.022, 16.823], ["F", 0.142, 1.555, 18.24]], "their_moments_muB": [0.49, -0.15, 0.12, -0.06, 0.06, -0.09, 0.24, 0.01]}, "notes_on_the_results": {"doubts": ["The largest moment in r²SCAN was 0.49 μB in the relaxation, and 0.00 μB in a final run from those moments, with a narrower smearing and denser k-points, so the moments are unsure.", "In r²SCAN a start from larger moments didn't settle or gave no result.", "Of the bare film. It has moments in r²SCAN, unlike the bulk in these runs. r²SCAN tends to overestimate a metal's moments, so they may be too large or spurious.", "Of the bare film. The methods differ by over half on the largest moment, which is part of their spread."]}, "run_times": ["r²SCAN relaxation of a bulk crystal, in VASP, 2 runs (1 atoms): 13 to 24 s each on 16 vCPUs (AMD EPYC).", "r²SCAN bands of a bulk crystal, in VASP (1 atoms): 185 s on 16 vCPUs (AMD EPYC).", "PBEsol relaxation of a bulk crystal, in VASP, 2 runs (1 atoms): 6 to 12 s each on 16 vCPUs (AMD EPYC).", "PBEsol bands of a bulk crystal, in VASP (1 atoms): 104 s on 16 vCPUs (AMD EPYC).", "RPBE relaxation of a bulk crystal, in VASP, 2 runs (1 atoms): 9 to 10 s each on 16 vCPUs (AMD EPYC).", "RPBE bands of a bulk crystal, in VASP (1 atoms): 79 s on 16 vCPUs (AMD EPYC).", "PBEsol relaxation of a film, in VASP, 10 runs (7 to 8 atoms): 55 to 1,670 s each on 16 vCPUs (AMD EPYC, Intel Xeon).", "r²SCAN relaxation of a film, in VASP, 6 runs (7 to 8 atoms): 299 to 1,169 s each on 16 vCPUs (AMD EPYC, Intel Xeon).", "r²SCAN single point of a film, in VASP, 13 runs (7 to 8 atoms): 236 to 6,147 s each on 16 vCPUs (AMD EPYC, Intel Xeon).", "r²SCAN bands of a film, in VASP, 2 runs (7 to 8 atoms): 1,263 to 3,086 s each on 16 vCPUs (AMD EPYC, Intel Xeon).", "r²SCAN single point of a bulk crystal, in VASP (1 atoms): 25 s on 16 vCPUs (Intel Xeon).", "PBEsol bands of a film, in VASP, 2 runs (7 to 8 atoms): 381 to 775 s each on 16 vCPUs (AMD EPYC, Intel Xeon).", "PBEsol single point of a film, in VASP, 3 runs (7 to 8 atoms): 162 to 422 s each on 16 vCPUs (AMD EPYC, Intel Xeon).", "PBEsol single point of a bulk crystal, in VASP (1 atoms): 27 s on 16 vCPUs (Intel Xeon).", "RPBE bands of a film, in VASP, 2 runs (7 to 8 atoms): 678 to 1,192 s each on 16 vCPUs (AMD EPYC, Intel Xeon).", "RPBE single point of a film, in VASP, 3 runs (7 to 8 atoms): 262 to 534 s each on 16 vCPUs (AMD EPYC, Intel Xeon).", "RPBE single point of a bulk crystal, in VASP (1 atoms): 15 s on 16 vCPUs (AMD EPYC).", "r²SCAN relaxation of a molecule, in VASP, 2 runs (2 atoms): 22 to 31 s each on 16 vCPUs (AMD EPYC).", "r²SCAN single point of a molecule, in VASP (2 atoms): 42 s on 16 vCPUs (AMD EPYC).", "PBEsol relaxation of a molecule, in VASP, 2 runs (2 atoms): 6 to 47 s each on 16 vCPUs (AMD EPYC).", "PBEsol single point of a molecule, in VASP (2 atoms): 12 s on 16 vCPUs (AMD EPYC).", "RPBE relaxation of a molecule, in VASP, 2 runs (2 atoms): 8 to 17 s each on 16 vCPUs (AMD EPYC).", "RPBE single point of a molecule, in VASP (2 atoms): 12 s on 16 vCPUs (AMD EPYC)."]}